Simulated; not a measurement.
{"formula": "LaGaSb2", "space_group": "C222_1", "property": "plasma frequency and Fermi velocity", "method": {"name": "r²SCAN+rVV10", "program": "The DFT code and BoltzTraP2 26.3.1", "known_error": "In our tests on 28 metals, its plasma frequencies missed the measured ones by 13% in the median and were mostly too high, most of all in the magnets Fe and FeSn, at 1.7 and 2.6 times the measured."}, "caution": "Some of these results are doubtful; see the notes after them.", "values": {"plasma_frequency_eV": null, "rms_fermi_velocity_1e5_m_per_s": null, "resistivity_times_mean_free_path_1e-16_ohm_m2": null}, "structure": {"cell": {"a": 4.353, "b": 23.051, "c": 4.392}, "sites": [["La", "4b", 0, 0.1368, 0.25], ["Ga", "4a", 0.1496, 0, 0], ["Sb", "4b", 0, 0.413, 0.25], ["Sb", "4b", 0, 0.7504, 0.25]], "relaxed_in": "r²SCAN+rVV10", "starting_structure": "a calculated one from the Materials Project"}, "ground_state": {"method": "r²SCAN+rVV10", "program": "dft", "energy_above_hull_meV_per_atom": 35, "magnetic_order": "none"}, "notes_on_the_results": {"notes": ["BoltzTraP2 interpolated the bands from 8139 irreducible k-points. The sums over the Fermi surface are at 300 K, without spin–orbit coupling. The plasma frequency is Drude's, unscreened. All electrons are taken to have one mean free path λ, which isn't calculated. Correlations that make electrons heavier are left out. The figures below failed a check, so they are only a guide, and aren't given as values.", "The plasma frequency is 3.58 eV along c, 3.57 along a and 0.92 along b, with a root mean square of 2.97. The root-mean-square velocity is 6.20 × 10⁵ m/s. On their own k-mesh, these sums have 0.24 states per eV and atom at the Fermi level.", "The resistivity times λ is 30.3 × 10⁻¹⁶ Ω m² along a, 32.7 along c and 289 along b, with a harmonic mean of 44.7.", "These figures aren't settled: between the two densest k-meshes that were used, the lowest, the middle and the highest plasma frequency differ by 0.06, 0.20 and 0.26 eV, and their root mean square by 6%."]}, "run_times": {"this_property": ["r²SCAN+rVV10 single point with band energies, 15 runs (8 atoms, 243 k-points): from 9 s (bands at 176 k-points) to 83 s (bands at 2,035 k-points) on 16 vCPUs, summing to 11 min.", "BoltzTraP2, band interpolation and Boltzmann transport, 5 runs (8 atoms, 5 bands): from 6 s (85 irreducible k-points) to 51 s (2,985 irreducible k-points) on 4 vCPUs (Intel Xeon), summing to 81 s.", "BoltzTraP2, band interpolation and Boltzmann transport (8 atoms, 5 bands, 8,139 irreducible k-points): 3.4 min on 32 vCPUs (Intel Xeon).", "Together these used 4.7 vCPU-hours."]}}